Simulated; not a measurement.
{"formula": "Ba5P8", "space_group": "C2/m", "property": "electric field gradients and quadrupole couplings", "method": {"name": "r²SCAN+rVV10", "program": "dft", "known_error": "In our tests on 74 crystals, 83 quadrupole couplings of various elements lay typically 10% from the measured ones, and within 25% four times in five, though small ones can be far off."}, "notes": ["The gradients are for atoms at rest. Vzz is the tensor's principal value of largest size. A coupling is the size of eQVzz/h, for the isotope's tabulated quadrupole moment Q (Stone, IAEA, INDC(NDS)-0833, 2021). A site's number counts its element's sites in the structure's order."], "caution": "Some of these results are doubtful; see the notes after them.", "values": {"sites": {"Ba1": {"Vzz_1e21_V_per_m2": 18.2, "asymmetry": 0.73, "Vzz_axis": "at 90° to its shortest bond (to P)", "isotope": "137Ba", "quadrupole_coupling_size_MHz": 104, "highest_NQR_line_MHz": 56.2}, "Ba2": {"Vzz_1e21_V_per_m2": -10.7, "asymmetry": 0.0, "Vzz_axis": "at 14° to its shortest bond (to P)", "isotope": "137Ba", "quadrupole_coupling_size_MHz": 60.8, "highest_NQR_line_MHz": 30.4}, "Ba3": {"Vzz_1e21_V_per_m2": -1.18, "asymmetry": 0.81, "Vzz_axis": "at 67° to its shortest bond (to P)", "isotope": "137Ba", "quadrupole_coupling_size_MHz": 6.75, "highest_NQR_line_MHz": 3.73}, "P1": {"Vzz_1e21_V_per_m2": 11.0, "asymmetry": 0.12}, "P2": {"Vzz_1e21_V_per_m2": 1.51, "asymmetry": 0.12}, "P3": {"Vzz_1e21_V_per_m2": 10.9, "asymmetry": 0.17}}}, "structure": {"cell": {"a": 7.588, "b": 12.985, "c": 8.203, "beta": 108.06}, "sites": [["Ba", "2a", 0, 0, 0], ["Ba", "4g", 0, 0.3225, 0], ["Ba", "4h", 0, 0.1645, 0.5], ["P", "4i", 0.3016, 0, 0.7364], ["P", "4i", 0.4481, 0, 0.3416], ["P", "8j", 0.216, 0.359, 0.7292]], "relaxed_in": "r²SCAN+rVV10", "starting_structure": "a guess, made by putting other elements into another crystal's structure, and relaxing or resizing it with learned potentials"}, "ground_state": {"method": "r²SCAN+rVV10", "program": "dft", "energy_above_hull_meV_per_atom": 89, "magnetic_order": "none"}, "notes_on_the_results": {"notes": ["Where the asymmetry is near 1, Vzz's sign and axis say little.", "The remaining notes are on the crystal's structure and ground state.", "At its size, the gap in r²SCAN+rVV10 is typically 20 to 40% too narrow, by our tests, and can be under half the real one."]}, "run_times": {"this_property": ["r²SCAN+rVV10 single point with electric field gradients (13 atoms, 96 k-points): 8 s on 16 vCPUs (AMD EPYC)."]}}